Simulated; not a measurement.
{"property": "migration barrier, by several methods", "host": "Si2N2O", "host_structure": "orthorhombic", "defect": "interstitial Zn", "charge": 2, "unpaired_electrons": 0, "definition": "The highest point of the lowest path that was found on which the guest can travel without end in at least one direction, counted from the defect's lowest form (a form is a relaxed local minimum), at a fixed charge and spin. As for diffusion in equilibrium, the path needn't pass through that form, though a guest that starts there has to get out of it first. The guest may take a host atom's site while that atom stays beside it (within 3.3 Å for the lowest form, unless the path has a lower one, and about 4.7 Å on the way, or 0.3 Å more in the larger cell). It leaves out the energy to form the defect, and any trapping at others. That path is r²SCAN's, for travel along [0 0 1]. A rough first look in r²SCAN tried the charges +2 and 0. This one was taken as the lowest of those over part of the gap. It needn't be the stable one at a given Fermi level.", "in_every_method": "The structures are r²SCAN's, in fixed supercells on the host's r²SCAN lattice, and the other methods' values are at those. A method shares the doubts of those that it builds on. There is no zero-point, thermal or spin–orbit term, and the two functionals have no added dispersion term. The values are for supercells with no spin polarisation, and a state with opposite moments on two parts of the defect can be lower. A charged cell has a uniform background, and no correction, which would nearly cancel in a barrier.", "check_against_measurements": "The only measured barriers of interstitials in oxides were of H, Li and He in TiO₂, SnO₂ and In₂O₃. The methods agreed far better with each other than with those. The search can miss a lower form or path, which no later method would mend, and a measured barrier can include trapping or be along a harder direction.", "methods": [{"method": "r²SCAN", "program": "dft", "how": "Plane-wave PAW DFT, on the host's r²SCAN lattice, with the supercell fixed and all atoms free. Forms were relaxed from many starts and joined by climbing-image elastic bands, in r²SCAN at 420 eV, in 80 sites with one mean-value k-point. The search then went on from its low forms and hops in 240 sites with the Γ point. In all it took 82 relaxations and 26 bands in r²SCAN. r²SCAN's barrier is from single points on the deciding structures, at 520 eV with one mean-value k-point. Those runs were made earlier, and aren't among the times below.", "known_error": "It missed 5 measured barriers in oxides by 0.42 eV on average (at worst 1.16 too low).", "barrier_eV": 0.64}, {"method": "HSE06", "program": "dft", "how": "r²SCAN's value, plus the change from r²SCAN to HSE06 in self-consistent single points, in 80 sites at 520 eV with one mean-value k-point.", "known_error": "It missed 5 measured barriers in oxides by 0.44 eV on average (at worst 1.17 too low).", "barrier_eV": 0.6}, {"method": "RPA+ on r²SCAN's orbitals", "program": "dft", "how": "r²SCAN's value, plus the change from r²SCAN to exact exchange with random-phase correlation and a local short-range correction, evaluated once on r²SCAN's orbitals. That is for the whole cell of 80 sites at 500 eV, without the cores' correlation, at the one k-point (½, ½, 0).", "known_error": "It missed 5 measured barriers in oxides by 0.47 eV on average (at worst 1.16 too low). Another k-point moved its change by up to 0.24 eV in a test with a small gap, and by 0.03 or less in four others.", "barrier_eV": 0.78, "each_run_with_its_scf": ["8.3 minutes on 32 vCPUs, with 16 GiB", "7.7 minutes on 32 vCPUs, with 16 GiB"]}, {"method": "RPA+ on HSE06's orbitals", "program": "dft", "how": "HSE06's value, plus the change from HSE06 to exact exchange with random-phase correlation and a local short-range correction, evaluated once on HSE06's orbitals. That is for the whole cell of 80 sites at 500 eV, without the cores' correlation, at the one k-point (½, ½, 0).", "known_error": "It missed 5 measured barriers in oxides by 0.47 eV on average (at worst 1.16 too low). Other k-points moved its change by up to 0.05 eV in five hops in Si and Ge.", "barrier_eV": 0.77, "each_run_with_its_scf": ["10.8 minutes on 32 vCPUs, with 24 GiB", "12.2 minutes on 32 vCPUs, with 24 GiB"]}, {"method": "CCSD(T) embedded in RPA+", "program": "dft", "how": "The value in RPA+ on HSE06's orbitals, plus the change when coupled cluster with singles, doubles and perturbative triples replaces it for 50 electrons on and around 1 Zn, 2 O and 3 N, in the same cell and at the same k-point. It keeps about 8 to 11 virtual natural orbitals for each occupied one, with an MP2 correction for more. The rest of the crystal stays in RPA+.", "known_error": "It missed 5 measured barriers in oxides by 0.46 eV on average (at worst 1.13 too low). A larger region or more virtual orbitals moved it by up to 0.03 eV in five simple closed-shell hops.", "barrier_eV": 0.77, "each_run_with_its_scf_and_rpa": ["23.3 minutes on 32 vCPUs, with 28 GiB", "24.4 minutes on 32 vCPUs, with 28 GiB"]}], "warnings_in_those_runs": {"correlation_precision": "With these settings, the correlated method runs partly below double precision."}, "structures": {"about": "r²SCAN's places in the smaller cell, in Å, of the atoms near the change, at the minimum and then at the saddle, where like atoms are paired by nearness. The saddle needn't lie beside the minimum, so the arrows needn't show a single hop, and an atom's periodic image may be nearer to the guest than the place that is shown. A star marks CCSD(T)'s region.", "unit_cell_ang": [[8.884, 0.0, 0.0], [0.0, 5.501, 0.0], [0.0, 0.0, 4.856]], "supercell_ang": [[8.884, -5.501, 0.0], [8.884, 5.501, 0.0], [0.0, -5.501, 9.712]], "atoms": ["Zn* 0.00 0.00 0.00 → -0.09 -0.73 1.07", "O* 0.00 0.66 2.08 → 0.01 0.74 2.27", "O* 0.00 -2.17 -0.08 → -0.01 -2.33 -0.01", "N* 1.78 1.09 -0.59 → 1.90 1.17 -0.63", "N* -1.79 1.09 -0.59 → -1.89 1.16 -0.63", "N* -2.50 -0.21 1.77 → -2.30 -0.26 1.72", "N 2.50 -0.21 1.77 → 2.36 -0.24 1.74", "O 0.00 0.62 -2.52 → 0.00 0.68 -2.58", "Si -1.59 -2.78 0.12 → -1.66 -2.85 0.10", "Si -1.59 1.04 2.53 → -1.63 1.10 2.57", "Si 1.59 -2.78 0.12 → 1.64 -2.83 0.10", "Si 1.59 1.04 2.53 → 1.64 1.10 2.56", "Si 2.94 -0.07 0.12 → 2.88 -0.05 0.09", "Si -2.94 -0.07 0.12 → -2.88 -0.05 0.08", "N -1.94 -2.95 1.79 → -1.95 -2.96 1.78", "Si 1.58 1.02 -2.36 → 1.56 1.04 -2.33", "Si -1.58 1.02 -2.36 → -1.56 1.03 -2.34", "O 0.00 3.04 -0.14 → 0.00 3.04 -0.09", "N 2.53 -1.56 -0.65 → 2.50 -1.57 -0.66", "N -2.54 -1.56 -0.65 → -2.52 -1.58 -0.66", "N 1.93 -2.95 1.79 → 1.93 -2.95 1.79", "Si 1.57 2.73 0.12 → 1.58 2.71 0.11", "Si -1.57 2.73 0.12 → -1.57 2.70 0.10", "Si -2.88 -1.73 2.55 → -2.86 -1.73 2.55"]}, "run_times": ["r²SCAN single point, in the DFT code, 2 runs (81 atoms): 9 to 10 s each on 16 vCPUs (AMD EPYC).", "HSE06 single point, in the DFT code, 2 runs (81 atoms): 28 s each on 16 vCPUs (AMD EPYC).", "RPA+ single point on r²SCAN's orbitals, in the DFT code, 2 runs (81 atoms): 462 to 501 s each on 32 vCPUs (AMD EPYC).", "RPA+ single point on HSE06's orbitals, in the DFT code, 2 runs (81 atoms): 650 to 732 s each on 32 vCPUs (AMD EPYC).", "CCSD(T) within RPA+ single point on HSE06's orbitals, in the DFT code, 2 runs (81 atoms): 1,400 to 1,467 s each on 32 vCPUs (AMD EPYC)."]}